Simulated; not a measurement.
{"formula": "MnUO4", "space_group": "Imma", "property": "electronic permittivity and Born charges", "method": {"name": "HSE06 perturbation theory, with the ions held, on the structure from r²SCAN+U (U = 1.7 eV on Mn and 1 eV on uranium), in its magnetic order", "program": "dft", "known_error": "In our tests of HSE06 on 15 magnetic insulators, beside four in which it gave no value or didn't finish, the electronic permittivity was typically 6% from the measured one, and no crystal's mean error was much over 10%, except in two compounds of Eu, whose values were 20 and 51% too high."}, "notes": ["The indices and the reflectance, at normal incidence, hold well below the gap and above the vibrations, and the polarisability is by Clausius and Mossotti's relation. A single permittivity is a mean over directions, and the single index and the reflectance follow from the mean electronic permittivity. The principal indices are listed lowest first, and the birefringence is their spread.", "Tensors have x along a and y in the plane of a and b, and a Born tensor is that of the atom at its site's listed position, with a row for each direction of the field. An element's sites are numbered in the structure's order.", "The structure's stability wasn't tested in HSE06.", "The values leave out spin–orbit coupling.", "The remaining notes are on the crystal's structure and ground state.", "In our tests on oxides of divalent Mn or Ni, the gap in r²SCAN with a U was mostly too narrow, by up to 1.8 eV.", "With spin–orbit coupling a gap in r²SCAN+U is usually too narrow, so it needn't be nearer the real one than the gap without.", "r²SCAN+U can choose the wrong magnetic order, or give one to a crystal that really has none."], "caution": "Some of these results are doubtful; see the notes after them.", "values": {"electronic_permittivity": 5.05, "refractive_index": 2.25, "principal_refractive_indices": [2.092, 2.27, 2.369], "birefringence": 0.278, "reflectance_below_the_gap": 0.147, "electronic_polarisability_Å3_per_formula_unit": 10.7, "electronic_permittivity_tensor": [[5.15, 0, 0], [0, 5.61, 0], [0, 0, 4.37]], "born_charges_e": [{"site": "Mn", "mean": 2.74, "tensor": [[3.01, 0, 0], [0, 2.38, 0.05], [0, -0.03, 2.81]]}, {"site": "U", "mean": 6.37, "tensor": [[6.95, 0, 0], [0, 8.25, 0], [0, 0, 3.9]]}, {"site": "O1", "mean": -2.39, "tensor": [[-0.89, 0, 0], [0, -3.92, 0.19], [0, 0.18, -2.35]]}, {"site": "O2", "mean": -2.17, "tensor": [[-4.09, 0, 0.08], [0, -1.4, 0], [0.19, 0, -1.01]]}]}, "structure": {"cell": {"a": 6.649, "b": 7.007, "c": 6.726}, "sites": [["Mn", "4a", 0, 0, 0], ["U", "4e", 0, 0.25, 0.4823], ["O", "8h", 0, 0.0137, 0.6907], ["O", "8i", 0.2063, 0.25, 0.0188]], "relaxed_in": "r²SCAN+U (U = 1.7 eV on Mn and 1 eV on uranium)", "starting_structure": "a measured one from the Crystallography Open Database"}, "ground_state": {"method": "r²SCAN+U", "program": "dft", "energy_above_hull_meV_per_atom": 17, "magnetic_order": "ferromagnetic"}, "notes_on_the_results": {"notes": ["Where the gap without exact exchange is narrow or closed, as it is here, HSE06's electronic permittivity can be far off."]}, "run_times": {"this_property": ["HSE06 single point (12 atoms, 4×4×4 k-mesh, spin-polarised): 1.8 min on 16 vCPUs (AMD EPYC).", "HSE06 DFPT permittivity and Born charges with their ground state (12 atoms, 4×4×4 k-mesh, 4×4×4 k-mesh for the field's response in a reduced basis, 8×8×8 k-mesh for the sum of the electric susceptibility, 2×2×2 k-mesh for the exact exchange in that response, spin-polarised): 37 min on 32 vCPUs (AMD EPYC).", "Together these used 20 vCPU-hours."]}}